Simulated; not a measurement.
{"formula": "Cu2HgO4", "space_group": "I4_1/a", "property": "point defect", "of": {"defect": "O vacancy"}, "method": {"name": "DD-RSH-CAM supercell at one k-point, with the atoms held where r²SCAN left them after a search in PBEsol, and corrected for its size", "program": "VASP 6.6.1, with our DFT code for the band gap and the permittivities, and pydefect 0.10.1 for the correction", "known_error": "Seven anion vacancies' levels were 0.2 eV from measured ones on average."}, "notes": ["Those differ slightly, which adds to the error of any difference between the runs, and can by itself fail a check."], "caution": "Some of these results are doubtful; see the notes after them.", "values": {"host_band_gap_eV": 2.23, "stable_charges": null, "transition_levels": [{"charges": "+1/0", "above_valence_band_eV": null, "below_conduction_band_eV": null}]}, "structure": {"origin_choice": 2, "cell": {"a": 5.762, "c": 9.348}, "sites": [["Cu", "8c", 0, 0, 0], ["Hg", "4b", 0, 0.25, 0.625], ["O", "16f", 0.1367, 0.0211, 0.824]], "relaxed_in": "r²SCAN", "starting_structure": "a calculated one, made by putting other elements into a structure from the Materials Project or the Crystallography Open Database and relaxing it with the learned potential PET-OMat"}, "ground_state": {"method": "r²SCAN", "program": "our DFT code", "energy_above_hull_meV_per_atom": 0, "magnetic_order": "none"}, "notes_on_the_results": {"notes": ["Charges from +2 to 0 were calculated, in a supercell of 84 atoms whose images lie 10.2 Å apart. There, at one mean-value k-point, away from Γ, VASP relaxed seven defect structures with PBEsol, and then, with r²SCAN, the best at each charge that the defect held. A relaxation stops, often at its first step in the second functional, once it is predicted to gain under 4 meV more in the first or 8 meV in the second, and that gain is counted. One that runs out of steps may have up to 50 meV left. The size correction (after Kumagai and Oba) uses a static permittivity of 14.0 to 18.8 by axis, from our DFT code's perturbation theory with r²SCAN. That functional gives this crystal a direct gap of only 0.51 eV, so the permittivity is a rough one, from a coarse k-mesh that avoids the points of high symmetry.", "VASP then ran DD-RSH-CAM on three of the defect's structures and on the perfect cell, with the atoms held. Those are the states that were stable in r²SCAN or might become so, and the hybrid hasn't tested any other charge. The valence-band top is the perfect cell's highest level, moved by r²SCAN's step from its k-point to the true top, and the gap of 2.2 eV is DD-RSH-CAM's by our DFT code. These values leave out spin–orbit coupling, which narrows the ground state's gap by 0.02 eV. DD-RSH-CAM's share of exact exchange falls from 100% at short range to 9% at long range, which is the inverse of the crystal's electronic permittivity, and is half way between at 0.3 Å. In our tests DD-RSH-CAM gives Cu₂O its measured gap, but makes those of CuCl, CuBr and CuI 0.5 to 0.8 eV too wide.", "As the Fermi level rises through the gap, the defect's charge seems to go from +1 to 0. (+1/0) isn't settled: at a charge of 0, a further electron may well be held like the one before it, but this method can't show by how much. It isn't known whether the defect can turn negative.", "Counting from the valence-band top, the study from r²SCAN's energies, in HSE06's gap of 1.6 eV, has (+2/+1) at 0.51 eV; (+1/0) at 1.45 eV. That puts (+2/+1) 1.10 eV and (+1/0) 0.15 eV below HSE06's conduction-band bottom.", "At a charge of +1, with one unpaired electron, its 2 nearest Cu (at first 1.83 Å away) move about 0.05 Å outwards.", "At a charge of +1, DD-RSH-CAM leaves a force of 1.3 eV/Å, net of any in the perfect cell, on an atom, so that state might gain up to some tenths of an eV by relaxing.", "At a charge of +1 the host's own atoms have taken moments in the hybrid, which the runs without spin lack. That can make it far too stable, so these levels and energies can't be trusted.", "These further numbers aren't settled. By DD-RSH-CAM's own states, at +2, +1 and 0, (+1/0) lies 3.34 eV inside the conduction band. A level so far inside a band says little of the defect, since one of its two states is then far from the lowest at its charge.", "The remaining notes are on the crystal's structure and ground state.", "Learned potentials relaxed some other structures of this formula and put them higher, and DFT didn't calculate them, so one may still be lower.", "In r²SCAN, a gap as narrow as this crystal's is often half the real one, or less."]}, "run_times": {"this_property": ["Our DFT code, r²SCAN DFPT permittivity and Born charges with their ground state (14 atoms, 245 k-points, further k-points of its own for the field's response): 26 s on 16 vCPUs (AMD EPYC).", "Our DFT code, RPA@r²SCAN dielectric matrix at one q-point with its ground state (14 atoms, 4 k-points, 647 empty bands, 150 eV screening cutoff): 15 s on 16 vCPUs (Intel Xeon).", "Our DFT code, DD-RSH-CAM single point (14 atoms, 5×5×5 k-mesh): 85 s on 16 vCPUs (Intel Xeon).", "Our DFT code, DD-RSH-CAM's screened stand-in single point with band energies (14 atoms, 5×5×5 k-mesh, bands at 1 k-point): 2.3 min on 16 vCPUs (Intel Xeon).", "Our DFT code, r²SCAN single point (14 atoms, 4×4×4 k-mesh): 6 s on 4 vCPUs (Intel Xeon).", "Our DFT code, HSE06 single point with band energies (14 atoms, 5×5×5 k-mesh, bands at 1 k-point): 1.8 min on 16 vCPUs (Intel Xeon).", "Our DFT code, r²SCAN single point with band energies (14 atoms, 5×5×5 k-mesh, bands at 4 k-points): 6 s on 4 vCPUs (Intel Xeon).", "Our DFT code, r²SCAN DFPT permittivity and Born charges with their ground state (14 atoms, 4×4×4 k-mesh): 4.7 min on 16 vCPUs (Intel Xeon).", "Our DFT code, r²SCAN DFPT Γ-point phonons with their ground state (14 atoms, 4×4×4 k-mesh): 16 min on 16 vCPUs (Intel Xeon).", "pydefect, finite-size charge corrections, 8 runs: 2 to 4 s each on 4 vCPUs, summing to 21 s.", "Its runs, timed or not, include those on the perfect crystal, and the semilocal search for the defect's structures."]}}